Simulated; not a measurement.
{"material": "amorphous Si₀.₇Al₀.₃O₁.₈₅ on monolayer MoS₂", "family": "amorphous insulators on monolayer channels", "design": {"channel": "MoS2", "host": "Si", "guest": "Al", "share": 0.3, "nitrogen": 0}, "what": "one cell of amorphous Si₀.₇Al₀.₃O₁.₈₅", "formula": "Al12O74Si28", "method": "Quenched from the melt with the learned potential PET-MAD, which also gave the vibrations, and relaxed with its cell in r²SCAN (our DFT code). The gap with vibrations is from one snapshot, so its difference from the gap at rest is noisy. A gap is at Γ. It passes over one filled level for every 20 anions, and up to as many empty ones that are spread over fewer than ten atoms. The optical permittivity is from r²SCAN in VASP.", "check_against_measurements": {"summary": "This method failed its check, against 20 barriers for holes by photoemission on MoS₂ and WS₂ of one or more layers. A change of insulator was 1.31 eV off (root mean square), where 0.5 was allowed and predicting no change gives 1.28. The values were 1.0 eV off, and the worst, one each of TiO₂ and ZnO, 2.5 eV. Three changes of channel on silica were 0.95 eV off, against 0.57. Six conduction edges by internal photoemission were from 0.4 eV too low to 1.4 eV too high. These figures are from before hydrogen was tethered to the anions in the melt. The channel's gap, which the barrier for electrons subtracts, is unchecked, as are the density, the permittivity and the bonds.", "properties": {}}, "caveats": ["By our own rule, a cell is partly crystallised if its cations' strongest Bragg peak is over half a perfect crystal's. Glassy ones have 0.15 to 0.4 of it, and some lie between.", "The hybrid's gaps of these glasses can miss those of real films by about 2 eV either way. Silica's is 9.9 eV against a measured 8.9 (Afanas'ev and Stesmans, 2000)."], "quench_ps": 13.8, "partly_crystallised": false, "density_g_cm3": 2.301, "optical_permittivity_zz": 2.225, "gap_ev": {"r2scan": 5.11, "hse06": 6.203, "dielectric_dependent_pbe0": 9.011, "dielectric_dependent_pbe0_with_vibrations": 8.686}, "cations": {"Al": {"anions_around": 4.0, "median_bond_angstrom": 1.743}, "Si": {"anions_around": 4.0, "median_bond_angstrom": 1.614}}, "largest_force_left_ev_angstrom": 0.025, "structure_from_learned_potential": {"lattice_angstrom": [[11.864, 0.0, 0.0], [0.0, 11.864, 0.0], [0.0, 0.0, 11.864]], "sites_fractional": [["O", 0.2311, 0.1163, 0.4699], ["O", 0.0194, 0.174, 0.4753], ["O", 0.7531, 0.4648, 0.4441], ["O", 0.799, 0.1317, 0.4854], ["Si", 0.0159, 0.0535, 0.0159], ["Si", 0.9714, 0.8398, 0.4613], ["Al", 0.1264, 0.7504, 0.6606], ["Si", 0.6704, 0.2507, 0.1545], ["O", 0.368, 0.8569, 0.1869], ["O", 0.951, 0.1437, 0.943], ["O", 0.6736, 0.9232, 0.7815], ["Si", 0.6427, 0.6243, 0.9486], ["O", 0.4006, 0.5105, 0.5171], ["O", 0.0279, 0.4358, 0.2454], ["O", 0.8174, 0.1264, 0.7309], ["Si", 0.8447, 0.8656, 0.0567], ["Al", 0.3079, 0.5617, 0.6157], ["O", 0.2833, 0.6632, 0.1383], ["O", 0.3735, 0.0385, 0.3208], ["Al", 0.5866, 0.6322, 0.2147], ["O", 0.1116, 0.1037, 0.1001], ["Si", 0.1723, 0.2156, 0.1561], ["O", 0.4087, 0.1728, 0.7388], ["Si", 0.8306, 0.0491, 0.2182], ["O", 0.5511, 0.6327, 0.0633], ["O", 0.2233, 0.5248, 0.3068], ["Si", 0.3067, 0.6251, 0.2726], ["O", 0.965, 0.5237, 0.8527], ["O", 0.5203, 0.3497, 0.8015], ["O", 0.9227, 0.0958, 0.3036], ["O", 0.5341, 0.2261, 0.1588], ["O", 0.125, 0.8311, 0.1718], ["O", 0.7537, 0.3279, 0.6215], ["Si", 0.094, 0.4261, 0.5569], ["O", 0.1879, 0.4895, 0.6284], ["O", 0.7019, 0.1363, 0.9087], ["O", 0.9068, 0.9917, 0.1046], ["O", 0.6699, 0.7533, 0.9235], ["O", 0.4323, 0.2127, 0.9566], ["Si", 0.4164, 0.2704, 0.8363], ["Si", 0.6661, 0.8788, 0.2283], ["Si", 0.7469, 0.8236, 0.8349], ["O", 0.5596, 0.9598, 0.2421], ["Si", 0.4258, 0.1826, 0.0881], ["O", 0.2882, 0.7219, 0.3676], ["O", 0.8186, 0.532, 0.6542], ["O", 0.7456, 0.5474, 0.9833], ["O", 0.2651, 0.708, 0.5922], ["Si", 0.1323, 0.8361, 0.8989], ["O", 0.9507, 0.9685, 0.4972], ["Si", 0.303, 0.4833, 0.8579], ["Si", 0.0664, 0.5834, 0.9168], ["Si", 0.4285, 0.9737, 0.2127], ["O", 0.1097, 0.8082, 0.5071], ["O", 0.0744, 0.5345, 0.0455], ["O", 0.7162, 0.8735, 0.1002], ["O", 0.8362, 0.3445, 0.8487], ["Si", 0.2476, 0.789, 0.4782], ["Al", 0.6837, 0.0657, 0.7852], ["O", 0.1519, 0.8461, 0.7647], ["Si", 0.4832, 0.1707, 0.6243], ["Si", 0.0838, 0.5289, 0.3238], ["O", 0.9955, 0.3849, 0.64], ["Al", 0.7559, 0.1843, 0.6114], ["O", 0.3799, 0.5333, 0.7462], ["O", 0.0509, 0.5116, 0.4542], ["O", 0.3099, 0.9069, 0.4869], ["Si", 0.4978, 0.419, 0.5149], ["O", 0.163, 0.3286, 0.4866], ["O", 0.974, 0.8423, 0.327], ["O", 0.4751, 0.2953, 0.5654], ["Si", 0.7371, 0.4517, 0.5781], ["Al", 0.7956, 0.4101, 0.9852], ["O", 0.5804, 0.581, 0.8389], ["O", 0.4186, 0.0474, 0.0993], ["Al", 0.9119, 0.4346, 0.7504], ["O", 0.9096, 0.385, 0.0693], ["O", 0.6938, 0.3265, 0.0479], ["O", 0.707, 0.3091, 0.2753], ["O", 0.5954, 0.4783, 0.6083], ["Si", 0.1406, 0.2094, 0.4266], ["Al", 0.8322, 0.1927, 0.869], ["Si", 0.3389, 0.0374, 0.4516], ["Al", 0.2533, 0.8125, 0.1095], ["Al", 0.4063, 0.5953, 0.0786], ["Si", 0.9187, 0.0903, 0.442], ["O", 0.6139, 0.1359, 0.6585], ["O", 0.2505, 0.8281, 0.9661], ["O", 0.8471, 0.8704, 0.9226], ["O", 0.5515, 0.4092, 0.3931], ["Al", 0.8825, 0.6773, 0.6456], ["O", 0.1471, 0.2157, 0.2905], ["O", 0.7697, 0.9474, 0.2873], ["Si", 0.0301, 0.4203, 0.1086], ["O", 0.1869, 0.5507, 0.8555], ["O", 0.4384, 0.0787, 0.535], ["O", 0.8898, 0.7509, 0.517], ["O", 0.6727, 0.5241, 0.2458], ["O", 0.0634, 0.9455, 0.9497], ["Al", 0.5275, 0.4843, 0.7526], ["O", 0.3075, 0.2264, 0.1407], ["O", 0.8015, 0.7467, 0.7412], ["O", 0.0436, 0.6491, 0.2746], ["O", 0.9152, 0.7711, 0.125], ["Si", 0.6759, 0.4257, 0.3355], ["O", 0.0609, 0.7199, 0.9237], ["O", 0.4375, 0.5874, 0.2387], ["Si", 0.0161, 0.7705, 0.2197], ["O", 0.1232, 0.3223, 0.0891], ["O", 0.7444, 0.1338, 0.1605], ["O", 0.3013, 0.3481, 0.8385], ["O", 0.0223, 0.6576, 0.6758], ["O", 0.3717, 0.5093, 0.9715], ["O", 0.6324, 0.756, 0.2703]]}, "structure_after_r2scan": {"lattice_angstrom": [[11.803, 0.116, 0.12], [0.116, 12.051, 0.14], [0.12, 0.14, 11.645]], "sites_fractional": [["O", 0.2239, 0.1127, 0.4765], ["O", 0.0104, 0.1725, 0.4772], ["O", 0.7613, 0.4637, 0.4386], ["O", 0.7914, 0.1288, 0.4843], ["Si", 0.0134, 0.0519, 0.0145], ["Si", 0.9706, 0.8419, 0.46], ["Al", 0.121, 0.746, 0.66], ["Si", 0.6698, 0.2503, 0.1571], ["O", 0.3612, 0.866, 0.1805], ["O", 0.9467, 0.1436, 0.9433], ["O", 0.6739, 0.9285, 0.7803], ["Si", 0.6464, 0.6246, 0.944], ["O", 0.4037, 0.5135, 0.5123], ["O", 0.042, 0.4346, 0.2507], ["O", 0.8149, 0.1303, 0.7326], ["Si", 0.841, 0.8674, 0.055], ["Al", 0.3084, 0.5608, 0.6138], ["O", 0.2905, 0.668, 0.1388], ["O", 0.3677, 0.0381, 0.3218], ["Al", 0.5938, 0.6285, 0.2124], ["O", 0.1091, 0.0993, 0.0978], ["Si", 0.1689, 0.2079, 0.1543], ["O", 0.4023, 0.1824, 0.738], ["Si", 0.8252, 0.0443, 0.2197], ["O", 0.554, 0.6306, 0.0605], ["O", 0.2265, 0.5358, 0.3137], ["Si", 0.3124, 0.6315, 0.2766], ["O", 0.9668, 0.5231, 0.858], ["O", 0.5193, 0.3527, 0.7976], ["O", 0.9188, 0.0907, 0.3013], ["O", 0.5319, 0.2341, 0.1632], ["O", 0.1225, 0.8242, 0.1633], ["O", 0.7555, 0.3277, 0.6191], ["Si", 0.0971, 0.4231, 0.5583], ["O", 0.1951, 0.4806, 0.6257], ["O", 0.6975, 0.1373, 0.9136], ["O", 0.902, 0.9894, 0.1029], ["O", 0.6665, 0.7537, 0.921], ["O", 0.4357, 0.2162, 0.9571], ["Si", 0.4147, 0.2762, 0.8362], ["Si", 0.6653, 0.8724, 0.2328], ["Si", 0.7451, 0.8256, 0.8318], ["O", 0.5529, 0.9431, 0.2596], ["Si", 0.4302, 0.1823, 0.0905], ["O", 0.2944, 0.7302, 0.3677], ["O", 0.819, 0.5302, 0.6531], ["O", 0.7509, 0.5495, 0.9809], ["O", 0.2626, 0.7051, 0.5933], ["Si", 0.127, 0.8344, 0.8964], ["O", 0.9469, 0.9672, 0.4984], ["Si", 0.3042, 0.4881, 0.8595], ["Si", 0.0671, 0.585, 0.9181], ["Si", 0.428, 0.9725, 0.2152], ["O", 0.1091, 0.8097, 0.506], ["O", 0.0821, 0.5312, 0.0472], ["O", 0.711, 0.8782, 0.0992], ["O", 0.8379, 0.3462, 0.853], ["Si", 0.2493, 0.7927, 0.4808], ["Al", 0.6824, 0.0685, 0.7891], ["O", 0.1404, 0.8447, 0.7588], ["Si", 0.4802, 0.1748, 0.6224], ["Si", 0.086, 0.5324, 0.3263], ["O", 0.9995, 0.3835, 0.6467], ["Al", 0.7525, 0.1869, 0.6109], ["O", 0.3829, 0.5361, 0.7453], ["O", 0.0504, 0.5126, 0.459], ["O", 0.3105, 0.9076, 0.4953], ["Si", 0.5014, 0.4213, 0.5107], ["O", 0.1578, 0.3237, 0.4839], ["O", 0.9768, 0.8466, 0.3235], ["O", 0.478, 0.2972, 0.5581], ["Si", 0.7413, 0.451, 0.5753], ["Al", 0.8001, 0.4131, 0.9904], ["O", 0.5875, 0.5796, 0.8337], ["O", 0.4402, 0.0493, 0.1012], ["Al", 0.9149, 0.4371, 0.7554], ["O", 0.9108, 0.3924, 0.0807], ["O", 0.6984, 0.3256, 0.0481], ["O", 0.7124, 0.3061, 0.2765], ["O", 0.5981, 0.4781, 0.6038], ["Si", 0.134, 0.2057, 0.429], ["Al", 0.8267, 0.196, 0.8714], ["Si", 0.3354, 0.0375, 0.4566], ["Al", 0.2543, 0.8129, 0.103], ["Al", 0.4109, 0.5938, 0.08], ["Si", 0.9139, 0.0884, 0.4422], ["O", 0.6104, 0.1393, 0.6602], ["O", 0.2487, 0.826, 0.9568], ["O", 0.8451, 0.8693, 0.9184], ["O", 0.5582, 0.4155, 0.387], ["Al", 0.8806, 0.6741, 0.6432], ["O", 0.1403, 0.2074, 0.2904], ["O", 0.7668, 0.9417, 0.2902], ["Si", 0.0353, 0.4192, 0.1126], ["O", 0.1892, 0.5594, 0.8511], ["O", 0.4346, 0.0831, 0.5363], ["O", 0.8899, 0.751, 0.5138], ["O", 0.6838, 0.5202, 0.2344], ["O", 0.0595, 0.9443, 0.948], ["Al", 0.5303, 0.4864, 0.7509], ["O", 0.3051, 0.2134, 0.141], ["O", 0.7985, 0.7472, 0.7375], ["O", 0.0359, 0.6481, 0.2752], ["O", 0.9094, 0.7719, 0.1258], ["Si", 0.6852, 0.425, 0.33], ["O", 0.0571, 0.7195, 0.9266], ["O", 0.4434, 0.5894, 0.2423], ["Si", 0.013, 0.7692, 0.2175], ["O", 0.1217, 0.3162, 0.0862], ["O", 0.7369, 0.1299, 0.1643], ["O", 0.2997, 0.3552, 0.8435], ["O", 0.0201, 0.6523, 0.6754], ["O", 0.3723, 0.5114, 0.9741], ["O", 0.6424, 0.7466, 0.2698]]}, "run_times": ["r²SCAN and HSE06 on the channel in our DFT code, 2 runs (3 to 12 atoms): 8 to 30 s each on 16 vCPUs (AMD EPYC, Intel Xeon).", "melt, quench and vibrations of the glass with PET-MAD, 6 runs (114 atoms): 998 to 3,211 s each on 4 vCPUs (AMD EPYC, Intel Xeon).", "r²SCAN relaxation of the glass in our DFT code, 6 runs (114 atoms): 89 to 119 s each on 16 vCPUs (AMD EPYC).", "levels of the glass in our DFT code, once with HSE06 and twice with dielectric-dependent PBE0, 6 runs (114 atoms): 182 to 553 s each on 16 vCPUs (AMD EPYC).", "melt and quench of the film with PET-MAD, 16 runs (143 atoms): 2,276 to 3,042 s each on 4 vCPUs (AMD EPYC).", "relaxation of the sheet on the film with PET-MAD and D3, 16 runs (179 atoms): 385 to 2,686 s each on 4 vCPUs (AMD EPYC).", "r²SCAN+rVV10 relaxation of the stack in our DFT code, 16 runs (179 atoms): 62 to 176 s each on 16 vCPUs (AMD EPYC, Intel Xeon)."]}